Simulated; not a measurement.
{"formula": "BaCa3Ge2", "space_group": "Pmc2_1", "property": "band gap under pressure", "method": {"name": "r²SCAN, from cells of slightly less and more volume with the shape and atoms relaxed, at 0 K", "program": "dft", "known_error": "In our tests of r²SCAN on nine mostly stiff crystals without moments, the gap's dE/d ln V was on average 1.0 eV from the measured one and its dE/dP 7 meV per GPa, though a soft crystal's error per GPa can be many times that."}, "caution": "Some of these results are doubtful; see the notes after them.", "structure": {"cell": {"a": 4.972, "b": 9.083, "c": 8.188}, "sites": [["Ba", "2a", 0, 0.075, 0], ["Ca", "2a", 0, 0.3339, 0.3731], ["Ca", "2b", 0.5, 0.1827, 0.6647], ["Ca", "2b", 0.5, 0.4306, 0.0539], ["Ge", "2a", 0, 0.3604, 0.7438], ["Ge", "2b", 0.5, 0.1547, 0.2852]], "relaxed_in": "r²SCAN", "starting_structure": "a calculated one from the Alexandria database"}, "values": {"gap_slope_with_pressure_meV_per_GPa": -28.5, "gap_slope_with_log_volume_eV": 0.97, "least_direct_gap_slope_with_log_volume_eV": 0.97, "hydrostatic_bulk_modulus_GPa": 34.2}, "ground_state": {"method": "r²SCAN", "program": "dft", "energy_above_hull_meV_per_atom": 22, "band_gap_eV": 0.52, "magnetic_order": "none"}, "notes_on_the_results": {"notes": ["With 2% less and more volume (steps of 0.02 in ln V), and the shape and atoms relaxed, the pressure changes by +0.71 and −0.65 GPa, which is a bulk modulus of 34.2 GPa. Each 1% of volume changes a by 0.30%, b by 0.25% and c by 0.45%.", "The r²SCAN gap changes by −20 meV when squeezed and by +19 meV when stretched, so dE/d ln V is 0.97 eV and dE/dP is −28.5 meV per GPa.", "The gap stays direct, so the least direct gap has nearly the same slope.", "A slope of under 1 eV in the volume is within the method's error, so even its sign is unsure.", "The remaining notes are on the crystal's structure and ground state.", "At its size, the gap in r²SCAN is typically 20 to 40% too narrow, by our tests, and can be under half the real one."]}, "run_times": {"this_property": ["r²SCAN relaxation in a fixed cell, 6 runs (12 atoms, 108 k-points): from 14 s (3 steps) to 27 s (4 steps) on 16 vCPUs (AMD EPYC), summing to 1.9 min.", "r²SCAN single point with band energies, 3 runs (12 atoms, 60 k-points, bands at 46 k-points): 11 to 13 s each on 16 vCPUs (AMD EPYC), summing to 35 s.", "Together these used 40 vCPU-minutes."]}}